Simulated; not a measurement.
{"property": "migration barrier of a dopant or an impurity", "host": "Si3N4", "host_structure": "β-phase", "guest": "Zr", "defect": "interstitial Zr", "charge": 2, "unpaired_electrons": 2, "choice_of_charge": "A rough first look in r²SCAN tried the charges +4, +3 and +2. This one was taken as the lowest of those over part of the gap. It needn't be the stable one at a given Fermi level.", "definition": "The highest point of the lowest path that was found on which the guest can travel without end in at least one direction, counted from the defect's lowest form (a form is a relaxed local minimum), at a fixed charge and spin. As for diffusion in equilibrium, the path needn't pass through that form, though a guest that starts there has to get out of it first. The guest may take a host atom's site while that atom stays beside it (within 3.3 Å for the lowest form, unless the path has a lower one, and about 4.3 Å on the way, or 0.3 Å more in the larger cell). It leaves out the energy to form the defect, and any trapping at others.", "method": "Plane-wave PAW DFT in our DFT code, on the host's r²SCAN lattice, with the supercell fixed and all atoms free. Forms were relaxed from many starts and joined by climbing-image elastic bands, in r²SCAN at 420 eV, in 126 sites with one mean-value k-point. The search then went on from its low forms and hops in 280 sites with the Γ point. In all it took 79 relaxations and 46 bands in r²SCAN. r²SCAN's barrier is from single points on the deciding structures, at 520 eV with one mean-value k-point. HSE06's adds to each of those the change from r²SCAN to HSE06 in the 126-site cell, where both relaxed the forms and the bands. HSE06 had no search of its own. The number of unpaired electrons was held, and a path on which it changes could be lower. A charged cell has a uniform background, and no correction, which would nearly cancel in a barrier. There is no zero-point, thermal, spin–orbit or added dispersion term.", "known_errors": "Against measured barriers of interstitials, r²SCAN missed 13 in covalent semiconductors, mostly silicon, by 0.11 eV on average (at worst 0.75 too low); 5 of H, Li and He in TiO₂, SnO₂ and In₂O₃ by 0.42 eV on average (at worst 1.15 too low); and 10 loosely measured ones, most in nitrides, by 0.43 eV on average (at worst 1.15 too low). HSE06 did about as well. None was of a halogen or in HfO₂, ZrO₂ or Al₂O₃, and a measured barrier can include trapping or be along a harder direction. The search can miss a lower form or path. A second one, with other random starts and twice the effort, moved 3 of 97 barriers by over 0.1 eV. VASP, on the same structures, came within 0.02 eV of 18 r²SCAN barriers of closed-shell defects in hosts with a gap, on average, and 0.11 at worst.", "migration_barrier_eV": {"r2SCAN": 0.73, "HSE06": 0.78}, "r2SCAN_barrier_is_for_travel": "along [0 0 1]", "directions": {"about": "These are r²SCAN's as relaxed, and those by extent count from form A. Directions and planes are in the conventional cell, and stand for their equivalents, which together may span more dimensions than one path does. All but the lowest had a lighter search, and so are upper bounds.", "r2SCAN_barriers_by_extent_of_travel_eV": {"along [0 0 1]": 0.74}}, "path": {"about": "Structures and energies here are r²SCAN's as relaxed, before the final single points, and energies count from form A. A letter stands for all of a form's copies by symmetry, and a hop may be taken either way. Up to five of the lowest forms are listed, with those on the path. Other atoms than those named may lie well off their sites.", "forms": {"A": {"r2SCAN_energy_eV": 0.0, "is": "Zr between the sites. Nearest to the guest are 6 N at 2.43 to 2.44 Å and at least 6 Si at 2.85 to 2.86 Å."}, "B": {"r2SCAN_energy_eV": 4.93, "is": "Zr on a site of Si, with a displaced Si atom 3.1 Å from it. Nearest to the guest are 4 N at 1.97 to 2.11 Å."}, "C": {"r2SCAN_energy_eV": 4.93, "is": "Zr 0.6 Å from a site of Si, with a displaced Si atom 2.6 Å from it. Nearest to the guest are 5 N at 1.95 to 2.39 Å."}, "D": {"r2SCAN_energy_eV": 4.95, "is": "Zr 0.7 Å from a site of Si, with a displaced Si atom 2.6 Å from it. Nearest to the guest are 1 N at 1.92 Å and 3 N at 2.21 to 2.28 Å."}, "E": {"r2SCAN_energy_eV": 6.19, "is": "Zr between the sites, with a displaced Si atom 2.9 Å from it. Nearest to the guest are 1 N at 1.76 Å and 1 N at 2.15 Å."}}, "hops": [{"hop": 1, "between": ["A", "A"], "largest_moves": "Zr by 1.4 Å", "r2SCAN_energies_along_it_eV": [0.0, 0.34, 0.74, 0.39, 0.0], "is_the_highest": true, "its_moments_or_occupations_change_on_the_way": true}], "a_sequence_of_hops_that_repeats": [1], "at_the_highest_saddle": "Nearest to the guest are 7 N at 2.25 to 2.63 Å and 2 Si at 2.70 to 2.73 Å."}, "r2SCAN_as_relaxed_by_sites_in_the_supercell_eV": {"126": 0.75, "280": 0.74, "126, for the larger cell's form and saddle": 0.75}, "structures": {"about": "The cells are the host's r²SCAN ones. The atoms are those within 4.5 Å of the guest, in Å from it, as r²SCAN relaxed them. The saddle needn't lie beside the lowest form.", "space_group": "P6_3/m (176)", "conventional_cell_ang": [[7.605, 0.0, 0.0], [-3.803, 6.587, 0.0], [0.0, 0.0, 2.906]], "supercell_ang": [[0.0, 0.0, 14.528], [15.211, 0.0, 0.0], [-7.606, 13.173, 0.0]], "lowest_form": ["Zr 0.00 0.00 0.00", "N 1.33 1.91 -0.72", "N -0.99 2.11 0.71", "N -2.32 0.20 -0.72", "N 0.99 -2.11 -0.72", "N 2.32 -0.20 0.72", "N -1.33 -1.91 0.72", "Si 2.26 1.58 0.75", "Si -0.24 2.74 -0.75", "Si 2.49 -1.17 -0.75", "Si 0.24 -2.75 0.75", "Si -2.50 1.17 0.75", "Si -2.26 -1.58 -0.75", "N 1.37 1.96 2.19", "N -2.39 0.20 2.18", "N 1.01 -2.17 2.19", "N -1.37 -1.97 -2.19", "N -1.02 2.17 -2.19", "N 2.39 -0.21 -2.19", "Si -0.21 2.69 2.20", "Si 2.43 -1.17 2.20", "Si 2.23 1.52 -2.20", "Si -2.23 -1.53 2.20", "Si -2.44 1.16 -2.20", "Si 0.21 -2.69 -2.20", "N 2.39 -0.21 3.63", "N 1.37 1.96 -3.63", "N -1.02 2.17 3.63", "N -1.37 -1.97 3.63", "N 1.02 -2.17 -3.63", "N -2.39 0.20 -3.63", "N 3.83 2.21 0.72", "N 0.00 4.42 -0.72", "N 3.83 -2.21 -0.72", "N -3.83 2.21 0.72", "N 0.00 -4.42 0.72", "N -3.83 -2.21 -0.72"], "highest_saddle": ["Zr 0.00 0.00 0.00", "N -1.23 -1.88 0.00", "N -0.83 2.29 0.00", "N 2.44 0.01 0.00", "N -2.14 0.36 1.41", "N -2.14 0.36 -1.41", "N 1.11 -1.92 1.41", "N 1.11 -1.92 -1.41", "Si 0.39 -2.67 0.00", "Si -2.37 1.37 0.00", "Si -2.10 -1.41 1.48", "Si -2.10 -1.41 -1.48", "Si 2.43 1.80 0.00", "N 1.55 2.19 1.44", "N 1.55 2.19 -1.44", "Si 2.60 -0.97 1.47", "Si 2.59 -0.97 -1.47", "Si -0.05 2.89 1.47", "Si -0.05 2.89 -1.47", "N -1.24 -1.82 2.92", "N -1.24 -1.82 -2.92", "N -0.85 2.34 2.90", "N -0.85 2.34 -2.90", "N 2.53 -0.02 2.90", "N 2.53 -0.02 -2.90", "Si 0.35 -2.49 2.92", "Si 0.35 -2.49 -2.92", "Si -2.24 1.32 2.91", "Si -2.24 1.32 -2.91", "Si 2.37 1.71 2.92", "Si 2.37 1.71 -2.92", "N 0.15 -4.32 0.00", "N -3.69 2.40 0.00", "N -3.68 -2.04 1.45", "N -3.68 -2.04 -1.45"]}, "warnings_in_any_run_including_those_set_aside": {"cutoff_below_recommended": "The cutoff of 420 eV is below the recommended 500 eV.", "changed_orbitals": "An atom's p, d or f electrons moved to other orbitals or atoms between two SCF runs.", "lost_moment": "At image 7 and image 8: An atom or the cell lost its initial magnetic moment.", "changed_spin": "The magnetic moment of an atom or the cell changed by 0.1 Bohr magnetons between two SCF runs.", "neb_electronic_states": "The barrier may be based on energies from two different electronic states."}, "run_times": ["a first look at one charge, with several r²SCAN relaxations side by side, in our DFT code (127 atoms): 553 s on 16 vCPUs (AMD EPYC).", "a stretch of the search, which is many r²SCAN relaxations and elastic bands, in our DFT code, 5 runs (127 to 281 atoms): 2,259 to 7,472 s each on 16 vCPUs (AMD EPYC).", "r²SCAN single point, in our DFT code, 4 runs (127 atoms): 13 to 31 s each on 16 vCPUs (AMD EPYC).", "r²SCAN single point, at the higher cutoff and on the finer mesh, in our DFT code, 2 runs (281 atoms): 100 to 103 s each on 16 vCPUs (AMD EPYC).", "relaxations in r²SCAN and then in HSE06, in our DFT code (127 atoms): 252 s on 16 vCPUs (AMD EPYC).", "elastic bands in r²SCAN and then in HSE06, with their ends' relaxations, in our DFT code (127 atoms): 2,296 s on 16 vCPUs (AMD EPYC).", "HSE06 single point, in our DFT code (127 atoms): 154 s on 16 vCPUs (AMD EPYC)."]}